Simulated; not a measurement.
{"formula": "La2Pt4Zn3Ga", "space_group": "P-4m2", "property": "plasma frequency and Fermi velocity", "method": {"name": "r²SCAN", "program": "The DFT code and BoltzTraP2 26.3.1", "known_error": "In our tests on 28 metals, its plasma frequencies missed the measured ones by 13% in the median and were mostly too high, most of all in the magnets Fe and FeSn, at 1.7 and 2.6 times the measured."}, "notes": ["BoltzTraP2 interpolated the bands from 252 irreducible k-points. The sums over the Fermi surface are at 300 K, without spin–orbit coupling. The plasma frequency is Drude's, unscreened. All electrons are taken to have one mean free path λ, which isn't calculated. Correlations that make electrons heavier are left out."], "structure": {"cell": {"a": 4.276, "c": 10.535}, "sites": [["La", "2g", 0, 0.5, 0.2446], ["Pt", "1a", 0, 0, 0], ["Pt", "1b", 0.5, 0.5, 0], ["Pt", "2g", 0, 0.5, 0.6325], ["Zn", "1c", 0.5, 0.5, 0.5], ["Zn", "2g", 0, 0.5, 0.8705], ["Ga", "1d", 0, 0, 0.5]], "relaxed_in": "r²SCAN", "starting_structure": "a calculated one from the Alexandria database"}, "values": {"plasma_frequency_eV": 4.17, "rms_fermi_velocity_1e5_m_per_s": 5.28, "resistivity_times_mean_free_path_1e-16_ohm_m2": 15.4, "lowest_plasma_frequency_eV": 3.39, "highest_plasma_frequency_eV": 4.51, "resistivity_times_mean_free_path_along_best_axis_1e-16_ohm_m2": 12.9, "resistivity_times_mean_free_path_along_worst_axis_1e-16_ohm_m2": 25.2}, "ground_state": {"method": "r²SCAN", "program": "dft", "energy_above_hull_meV_per_atom": 25, "magnetic_order": "none"}, "notes_on_the_results": {"notes": ["The plasma frequency is 4.51 eV in the ab plane and 3.39 along c, with a root mean square of 4.17. On their own k-mesh, these sums have 0.46 states per eV and atom at the Fermi level.", "The resistivity times λ is 12.9 × 10⁻¹⁶ Ω m² in the ab plane and 25.2 along c, with a harmonic mean of 15.4."]}, "run_times": {"this_property": ["r²SCAN single point with band energies (10 atoms, 256 k-points, bands at 50 k-points): 20 s on 4 vCPUs (AMD EPYC).", "r²SCAN single point with band energies, 4 runs (10 atoms, 256 k-points): from 13 s (bands at 115 k-points) to 30 s (bands at 320 k-points) on 16 vCPUs (AMD EPYC), summing to 90 s.", "BoltzTraP2, band interpolation and Boltzmann transport, 3 runs (10 atoms, 10 bands): from 5 s (50 irreducible k-points) to 5 s (252 irreducible k-points) on 4 vCPUs (Intel Xeon), summing to 15 s.", "Together these used 26 vCPU-minutes."]}}